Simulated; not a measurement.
{"formula": "Ru2Si3", "space_group": "Pbcn", "property": "relaxed structure and ground state", "method": {"name": "revPBE+D3", "program": "dft", "in_general": "The crystal is relaxed with density functional theory in a plane-wave PAW code, using revPBE+D3, with spin. That is revPBE, a GGA functional, with the D3(BJ) correction for dispersion forces. DFT starts from a learned potential's guess (PET-MAD or PET-OMat) where that lies near the starting structure, and from the starting structure too where the guess goes far. A few collinear magnetic orders are tried wherever a moment survives, and the relaxation keeps the starting symmetry unless such an order lowers it. All this is at 0 K, for perfectly ordered crystals, without zero-point energy, spin–orbit coupling or a Hubbard U."}, "structure": {"cell": {"a": 10.919, "b": 8.899, "c": 5.478}, "sites": [["Ru", "4c", 0, 0.0417, 0.25], ["Ru", "4c", 0, 0.5747, 0.25], ["Ru", "8d", 0.2464, 0.1872, 0.2345], ["Si", "8d", 0.0729, 0.2064, 0.9424], ["Si", "8d", 0.1284, 0.3896, 0.3906], ["Si", "8d", 0.1821, 0.0622, 0.5872]], "relaxed_in": "revPBE+D3", "starting_structure": "a calculated one from the Materials Project", "before_relaxation": {"space_group": "Pbcn", "cell": {"a": 11.091, "b": 8.951, "c": 5.543}, "sites": [["Ru", "4c", 0, 0.0399, 0.25], ["Ru", "4c", 0, 0.5762, 0.25], ["Ru", "8d", 0.2456, 0.1878, 0.2369], ["Si", "8d", 0.0741, 0.2056, 0.9418], ["Si", "8d", 0.1321, 0.3962, 0.3963], ["Si", "8d", 0.1797, 0.0628, 0.5868]]}}, "values": {"volume_Å3_per_atom": 13.31, "density_g_per_cm3": 7.15, "formation_energy_eV_per_atom": -0.759, "band_gap_eV": 0.59, "least_direct_gap_eV": 0.59, "magnetic_order": "none"}, "notes_on_the_results": {"notes": ["Relaxed Ru₂Si₃: space group Pbcn, 40 atoms in the primitive cell, 13.31 Å³ per atom, 7.15 g/cm³", "Neighbours: Ru1 has 8 Si (4 at 2.37, 2 at 2.57 and 2 at 2.72 Å) and 4 Ru (2 at 2.84 and 2 at 2.99 Å). Ru2 has 6 Si (2 at 2.30, 2 at 2.35 and 2 at 2.44 Å) and 4 Ru (2 at 2.95 and 2 at 3.04 Å). Ru3 has 7 Si at 2.34 to 2.50 Å and 4 Ru (1 at 2.95, 2 at 2.96 and 1 at 2.99 Å). Si1 has 5 Ru at 2.35 to 2.57 Å and 3 Si (1 at 2.62, 1 at 2.64 and 1 at 2.79 Å). Si2 has 4 Ru at 2.30 to 2.44 Å and 2 Si at 2.69 and 2.79 Å. Si3 has 5 Ru at 2.34 to 2.72 Å and 4 Si (1 at 2.62, 1 at 2.69 and 2 at 2.79 Å).", "Formation energy: −0.759 eV per atom, from hcp Ru (space group P6_3/mmc) and Si (space group Fd-3m).", "Magnetism: no moments survive from a start with parallel spins.", "Band gap (revPBE+D3): 0.59 eV, direct, at Γ."]}, "run_times": {"this_calculation": ["The learned potential PET-MAD, first guess at the structure, which DFT may not use (40 atoms): 13 s on 4 vCPUs (AMD EPYC).", "revPBE+D3 single point (40 atoms, 16 k-points, spin-polarised): 2.5 min on 4 vCPUs (Intel Xeon).", "revPBE+D3 single point, 2 runs (40 atoms): 11 s (90 k-points) and 23 s (96 k-points) on 16 vCPUs.", "revPBE+D3 relaxation (40 atoms, 32 k-points, 7 steps): 18 s on 16 vCPUs (AMD EPYC).", "revPBE+D3 single point with band energies (40 atoms, 54 k-points, bands at 68 k-points): 25 s on 16 vCPUs (AMD EPYC).", "revPBE+D3 single point with band energies (40 atoms, 54 k-points, bands at 4 k-points): 86 s on 4 vCPUs (Intel Xeon).", "s-dftd3, D3 dispersion energies at several volumes (40 atoms): 2 s on 4 vCPUs (AMD EPYC).", "Together these used 37 vCPU-minutes."]}}